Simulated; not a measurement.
{"formula": "Ti6TaMo2", "space_group": "C2/m", "property": "electric field gradients and quadrupole couplings", "method": {"name": "r²SCAN", "program": "dft", "known_error": "In our tests on 74 crystals, 83 quadrupole couplings of various elements lay typically 10% from the measured ones, and within 25% four times in five, though small ones can be far off."}, "notes": ["The gradients are for atoms at rest. Vzz is the tensor's principal value of largest size. A coupling is the size of eQVzz/h, for the isotope's tabulated quadrupole moment Q (Stone, IAEA, INDC(NDS)-0833, 2021). A site's number counts its element's sites in the structure's order.", "Spin–orbit coupling is left out, which can move the gradients at and beside Ta. In our tests it moved some heavy elements' by next to nothing, and Bi's in Bi₂Se₃ by over half."], "caution": "Some of these results are doubtful; see the notes after them.", "structure": {"cell": {"a": 10.25, "b": 3.214, "c": 9.623, "beta": 107.46}, "sites": [["Ti", "4i", 0.0126, 0, 0.3353], ["Ti", "4i", 0.3153, 0, 0.4226], ["Ti", "4i", 0.3197, 0, 0.1211], ["Ta", "2a", 0, 0, 0], ["Mo", "4i", 0.3433, 0, 0.7827]], "relaxed_in": "r²SCAN", "starting_structure": "a calculated one from the Alexandria database"}, "values": {"sites": {"Ti1": {"Vzz_1e21_V_per_m2": -0.42, "asymmetry": 0.33, "Vzz_axis": "along a", "isotope": "49Ti", "quadrupole_coupling_size_MHz": 2.51, "highest_NQR_line_MHz": 0.532}, "Ti2": {"Vzz_1e21_V_per_m2": 2.49, "asymmetry": 0.56, "Vzz_axis": "at 86° to its shortest bond (to Mo)", "isotope": "49Ti", "quadrupole_coupling_size_MHz": 14.9, "highest_NQR_line_MHz": 3.09}, "Ti3": {"Vzz_1e21_V_per_m2": -2.61, "asymmetry": 0.77, "Vzz_axis": "at 37° to its shortest bond (to Mo)", "isotope": "49Ti", "quadrupole_coupling_size_MHz": 15.6, "highest_NQR_line_MHz": 3.13}, "Ta": {"Vzz_1e21_V_per_m2": 9.06, "asymmetry": 0.55, "isotope": "181Ta", "quadrupole_coupling_size_MHz": 694, "highest_NQR_line_MHz": 144}, "Mo": {"Vzz_1e21_V_per_m2": 4.2, "asymmetry": 0.81, "isotope": "95Mo", "quadrupole_coupling_size_MHz": 2.24, "highest_NQR_line_MHz": 0.61}}}, "ground_state": {"method": "r²SCAN", "program": "dft", "energy_above_hull_meV_per_atom": 22, "magnetic_order": "none"}, "notes_on_the_results": {"notes": ["At Ta and Mo, a coarser mesh of k-points may change the gradient by up to a quarter, or by 0.04 × 10²¹ V/m² where it is small.", "Where the asymmetry is near 1, Vzz's sign and axis say little."]}, "run_times": {"this_property": ["r²SCAN single point with electric field gradients, 2 runs (9 atoms): 19 s (1,458 k-points) and 32 s (3,024 k-points) on 16 vCPUs (AMD EPYC)."]}}